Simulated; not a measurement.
{"formula": "TaVCr4", "space_group": "F-43m", "property": "relaxed structure and formation energy", "method": {"name": "r²SCAN", "program": "dft", "known_error": "On alloys and other crystals with few anions or none in our tests, it missed measured formation enthalpies by 0.05 eV per atom and volumes by 1.5% on average. Its competing phases and elements may have used any of our builds. Put on one zero, their energies agreed within 0.13 meV per atom in nine of ten, but about one magnetic run in fifty ended in another state."}, "notes": ["A learned potential took the relaxation's first steps, and DFT finished it. No distortion of lower symmetry was looked for, except any that an order of spins or orbitals brings, so the crystal may be unstable against one.", "The values with spin–orbit coupling rest on a further run, with no atom moved. All the others leave it out.", "The hull is built from a list of measured and predicted phases of these elements, in the same method. Most of those were relaxed by a learned potential and then loosely by DFT, which in a few left the potential's cell as it was.", "In our tests the cohesive energies of 22 transition metals missed by 0.4 eV per atom on average, and a compound carries its elements' errors in proportion.", "The states at the Fermi level are averaged over about 0.1 eV.", "The formation energy is relative to bcc Ta, bcc V and antiferromagnetic bcc Cr.", "Our list of phases has no other structure of this formula, so none was compared.", "r²SCAN puts the magnetic metals Cr, Fe and Co too low in energy beside many of their compounds, so one that has been made can seem unstable, most of all where that element is among its competing phases. In our tests, the formation energies of CoSb, Co₂P, Zr₂Co, HfCo₂, FeGe, FeSi and Cr₃Si lay about 0.1 to 0.2 eV per atom above measured ones, but those of Pt's alloys with Cr or Fe (CrPt₃, FePt, FePt₃ and Fe₃Pt) lay about as far below."], "structure": {"cell": {"a": 6.784}, "sites": [["Ta", "4a", 0, 0, 0], ["V", "4c", 0.25, 0.25, 0.25], ["Cr", "16e", 0.6247, 0.6247, 0.6247]], "relaxed_in": "r²SCAN", "before_relaxation": {"source": "a calculated one from the Alexandria database", "space_group": "F-43m", "cell": {"a": 6.829}, "sites": [["Ta", "4a", 0, 0, 0], ["V", "4c", 0.25, 0.25, 0.25], ["Cr", "16e", 0.6248, 0.6248, 0.6248]]}}, "values": {"formation_energy_eV_per_atom": 0.154, "energy_above_hull_meV_per_atom": 205, "cohesive_energy_eV_per_atom": 4.28, "band_gap_eV": 0.0, "states_at_fermi_level_per_eV_per_atom": 1.02, "unenhanced_sommerfeld_coefficient_mJ_per_K2_per_mol_of_atoms": 2.39, "density_g_per_cm3": 9.36, "volume_Å3_per_atom": 13.01, "magnetic_order": "none", "formation_energy_with_spin_orbit_eV_per_atom": 0.151, "band_gap_with_spin_orbit_eV": 0.0, "states_at_fermi_level_with_spin_orbit_per_eV_per_atom": 1.04, "dimensions_of_bonding": 3, "is_polar": false, "nearest_neighbours_Å": {"Cr–Cr": 2.39, "Ta–Cr": 2.81, "V–Cr": 2.81}, "neighbours": {"Ta": "12 Cr at 2.81 Å and 4 V at 2.94 Å", "V": "12 Cr at 2.81 Å and 4 Ta at 2.94 Å", "Cr": "6 Cr (3 at 2.39 and 3 at 2.40 Å), 3 V at 2.81 Å and 3 Ta at 2.81 Å [icosahedron]"}, "lowest_mixture_of_other_formulas": [{"formula": "TaVCr", "space_group": "Imma", "share_of_atoms": 0.5, "formation_energy_eV_per_atom": -0.102, "structure_is_by_analogy": true}, {"formula": "Cr", "share_of_atoms": 0.5}], "energy_above_that_mixture_meV_per_atom": 205}, "notes_on_the_results": {"notes": ["No lower state came from starting with parallel or opposed spins."]}, "run_times": {"relaxation_and_ground_state": ["The learned potential PET-OMat, first guess at the structure, which DFT may not use (6 atoms): 10 s on 4 vCPUs (AMD EPYC).", "r²SCAN single point, 25 runs: from 10 s (6 atoms, 5×5×5 k-mesh, spin-polarised) to 3.1 min (12 atoms, 216 k-points, spin-polarised, light settings) on 4 vCPUs (Intel Xeon), summing to 21 min.", "r²SCAN relaxation (6 atoms, 8×8×8 k-mesh, 5 steps): 13 s on 4 vCPUs (Intel Xeon).", "r²SCAN relaxation, 4 runs (12 atoms, 216 k-points, spin-polarised): from 20 s to 38 s (both of those: 7 steps) on 16 vCPUs, summing to 2.0 min.", "r²SCAN single point with band energies (6 atoms, 8×8×8 k-mesh, bands at 108 k-points): 14 s on 4 vCPUs (Intel Xeon).", "r²SCAN single point with density of states (6 atoms, 6×6×6 k-mesh, 12×12×12 k-mesh for the density of states): 11 s on 4 vCPUs (Intel Xeon).", "r²SCAN+SOC single point with density of states (6 atoms, 6×6×6 k-mesh, 12×12×12 k-mesh for the density of states): 6 s on 16 vCPUs (AMD EPYC).", "Together these used 2.0 vCPU-hours."]}}